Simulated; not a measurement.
{"formula": "PdAu6Sn", "space_group": "Amm2", "property": "relaxed structure and formation energy", "method": {"name": "r²SCAN", "program": "dft", "known_error": "On alloys and other crystals with few anions or none in our tests, it missed measured formation enthalpies by 0.05 eV per atom and volumes by 1.5% on average. Its competing phases and elements may have used any of our builds. Put on one zero, their energies agreed within 0.13 meV per atom in nine of ten, but about one magnetic run in fifty ended in another state."}, "notes": ["A learned potential took the relaxation's first steps, and DFT finished it. No distortion of lower symmetry was looked for, except any that an order of spins or orbitals brings, so the crystal may be unstable against one.", "The values with spin–orbit coupling rest on a further run, with no atom moved. All the others leave it out.", "The hull is built from a list of measured and predicted phases of these elements, in the same method. Most of those were relaxed by a learned potential and then loosely by DFT, which in a few left the potential's cell as it was.", "In our tests the cohesive energies of 22 transition metals missed by 0.4 eV per atom on average, and a compound carries its elements' errors in proportion.", "The states at the Fermi level are averaged over about 0.1 eV.", "A label such as Au1 counts that element's sites, in the structure's order.", "The formation energy is relative to fcc Pd (ferromagnetic in r²SCAN, unlike the real metal; the moments lower that metal by about 10 meV per Pd atom), fcc Au and grey Sn.", "Our list of phases has no other structure of this formula, so none was compared.", "r²SCAN puts grey tin, the reference for Sn, about 0.1 eV per atom too far below white tin, the metal (against the real difference in Mehl et al., arXiv:2010.07168). So a metal's formation energy can be about 0.1 eV too high for each Sn atom, as our fit to measured intermetallics also finds, with a wide scatter. That changes its energy above the hull only where elemental Sn is a competing phase."], "values": {"formation_energy_eV_per_atom": -0.073, "energy_above_hull_meV_per_atom": 53, "cohesive_energy_eV_per_atom": 3.56, "band_gap_eV": 0.0, "states_at_fermi_level_per_eV_per_atom": 0.35, "unenhanced_sommerfeld_coefficient_mJ_per_K2_per_mol_of_atoms": 0.82, "density_g_per_cm3": 16.46, "volume_Å3_per_atom": 17.74, "magnetic_order": "none", "formation_energy_with_spin_orbit_eV_per_atom": -0.07, "band_gap_with_spin_orbit_eV": 0.0, "states_at_fermi_level_with_spin_orbit_per_eV_per_atom": 0.36, "dimensions_of_bonding": 3, "is_polar": true, "nearest_neighbours_Å": {"Au–Au": 2.81, "Pd–Sn": 2.85}, "neighbours": {"Pd": "2 Sn at 2.85 Å and 10 Au (2 at 2.91, 2 at 2.92 and 6 at 2.96 Å) [anticuboctahedron]", "Au1": "10 Au at 2.85 to 2.97 Å and 2 Pd at 2.96 Å [anticuboctahedron]", "Au2": "10 Au at 2.85 to 2.96 Å and 2 Sn at 2.99 Å [anticuboctahedron]", "Au3": "8 Au (2 at 2.85, 2 at 2.96 and 4 at 2.97 Å), 2 Sn at 2.91 and 2.92 Å and 2 Pd at 2.91 and 2.92 Å [anticuboctahedron]", "Au4": "8 Au at 2.81 to 2.97 Å, 2 Pd at 2.96 Å and 2 Sn at 2.97 Å [anticuboctahedron]", "Sn": "2 Pd at 2.85 Å and 10 Au at 2.91 to 2.99 Å [anticuboctahedron]"}, "lowest_mixture_of_other_formulas": [{"formula": "Au", "share_of_atoms": 0.75}, {"formula": "PdSn", "space_group": "Pnma", "share_of_atoms": 0.25, "formation_energy_eV_per_atom": -0.503, "structure_is_from": "the Materials Project"}], "energy_above_that_mixture_meV_per_atom": 53}, "structure": {"cell": {"a": 4.906, "b": 5.696, "c": 10.159}, "sites": [["Pd", "2a", 0, 0, 0], ["Au", "2b", 0.5, 0, 0.1628], ["Au", "2b", 0.5, 0, 0.6667], ["Au", "4d", 0, 0.2498, 0.2495], ["Au", "4e", 0.5, 0.2465, 0.915], ["Sn", "2a", 0, 0, 0.4988]], "relaxed_in": "r²SCAN", "before_relaxation": {"source": "a calculated one from the Alexandria database", "space_group": "Amm2", "cell": {"a": 4.867, "b": 5.826, "c": 10.276}, "sites": [["Pd", "2a", 0, 0, 0], ["Au", "2b", 0.5, 0, 0.1622], ["Au", "2b", 0.5, 0, 0.6661], ["Au", "4d", 0, 0.2489, 0.2491], ["Au", "4e", 0.5, 0.2458, 0.9146], ["Sn", "2a", 0, 0, 0.4985]]}}, "notes_on_the_results": {"notes": ["The relaxed crystal is itself among the listed phases, one from Alexandria.", "No lower state came from starting with parallel or opposed spins."]}, "run_times": {"relaxation_and_ground_state": ["The learned potential PET-MAD, first guess at the structure, which DFT may not use (8 atoms): 13 s on 4 vCPUs (Intel Xeon).", "r²SCAN single point, 8 runs (8 atoms): from 14 s (216 k-points, light settings) to 31 s (640 k-points) on 4 vCPUs (AMD EPYC), summing to 2.8 min.", "r²SCAN single point, 5 runs (16 atoms, spin-polarised, light settings): from 17 s (108 k-points) to 24 s (126 k-points) on 16 vCPUs (AMD EPYC), summing to 1.8 min.", "r²SCAN relaxation, 2 runs (8 atoms): 17 s (256 k-points, 7 steps) and 17 s (640 k-points, 4 steps) on 16 vCPUs (AMD EPYC).", "r²SCAN single point with band energies (8 atoms, 336 k-points, bands at 266 k-points): 21 s on 16 vCPUs (AMD EPYC).", "r²SCAN single point with density of states (8 atoms, 150 k-points, 1,200-point k-mesh for the density of states): 16 s on 16 vCPUs (AMD EPYC).", "r²SCAN+SOC single point with density of states (8 atoms, 150 k-points, 1,200-point k-mesh for the density of states): 41 s on 16 vCPUs (AMD EPYC).", "Together these used 70 vCPU-minutes."]}}